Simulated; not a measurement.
{"formula": "HfNi2ZnAl4", "space_group": "I4/mmm", "property": "optical response and colour of a metal", "method": {"name": "r²SCAN", "program": "dft", "known_error": "In our tests on 21 metals, its reflectance near 633 nm missed the measured one by 4 percentage points in the median, but by 19 to 28 in copper, TiN and AuAl₂, and in an earlier test by 38 in VN."}, "notes": ["The spectrum is that of independent particles, without local fields or spin–orbit coupling. The free electrons' damping isn't calculated, but taken as 0.1 eV. The transitions between bands are smeared by 0.1 eV, and their lifetimes, which would smooth peaks and dips, are left out.", "A reflectance is a flat surface's at normal incidence, and the colour is that of its mirror reflection in daylight. They and ε are means over polarisations. The film is free-standing and has that mean ε, and the sunlight is AM1.5G. The sphere is far smaller than the wavelength, and a value for a range is a mean over photon energy. The dip is the lowest clear local minimum from 390 to 750 nm, and its place is only rough.", "The lowest plasmon is taken as the first energy at which ε₁ rises through zero with an ε₂ under 2, or under 5 if that zero is sharp. The strongest peak of energy loss can lie far higher. Over 8 eV ε₁ often grazes zero, so the plasmon can be many eV wide, and another zero could have counted. Its energy hasn't been tested against measurement."], "values": {"unscreened_plasma_energy_of_free_electrons_eV": 4.57, "least_unscreened_plasma_energy_over_polarisations_eV": 3.59, "polarisation_of_plasmon_and_onset": "across c", "lowest_plasmon_eV": 17.1, "interband_onset_eV": null, "reflectance_percent": {"450 nm": 47, "550 nm": 46, "633 nm": 47, "650 nm": 47}, "permittivity_at_633_nm": {"ε1": 4.3, "ε2": 16}, "dip_in_reflectance": {"wavelength_nm": 480, "reflectance_percent": 44}, "interband_ε2": {"0.5 eV": 39, "0.75 eV": 44, "1 eV": 25, "1.25 eV": 20, "1.5 eV": 18, "2 eV": 16, "3 eV": 17, "5 eV": 11}, "colour_CIELAB": {"L*": 74, "a*": 1, "b*": 0, "C*": 1}, "sunlight_absorbed_by_an_opaque_piece_percent": 46, "daylight_through_a_10_nm_film_percent": 27, "width_of_hyperbolic_range_eV": 0.0, "absorption_of_a_small_sphere_in_water_um2_per_um3": {"400 to 700 nm": 13, "700 to 1350 nm": 6.7}, "mean_interband_ε2_from_800_to_2500_nm": 29}, "structure": {"cell": {"a": 3.97, "c": 14.41}, "sites": [["Hf", "2a", 0, 0, 0], ["Ni", "4e", 0, 0, 0.2387], ["Zn", "2b", 0, 0, 0.5], ["Al", "8g", 0, 0.5, 0.146]], "relaxed_in": "r²SCAN", "starting_structure": "a calculated one, made by putting other elements into a structure from the Materials Project or the Crystallography Open Database and relaxing it with the learned potential PET-OMat"}, "ground_state": {"method": "r²SCAN", "program": "dft", "energy_above_hull_meV_per_atom": 41, "magnetic_order": "none"}, "notes_on_the_results": {"notes": ["The free electrons' plasma energy is 4.57 eV (5.0 across c and 3.6 along c). The plasmon is given for light polarised across c, where the crystal conducts best. That polarisation's ε₁ first rises through zero at 1.72 eV, but with an ε₂ of 15 that is too damped to count as a plasmon. The lowest zero that is sharp, or has little loss, is the plasmon at 17.10 eV.", "Up to 8 eV, the mean ε₂ of the transitions between bands has local peaks of 45 at 0.7 eV and 19 at 3.5 eV. For light polarised across c, the ε₂ of the transitions between bands is already over 1 at 0.3 eV, the lowest energy that is looked at, so no onset is given. A clear window, in which it stays under 1 just above the plasmon, is looked for only where the plasmon lies under 5 eV.", "At 633 nm, depending on the polarisation, it reflects 45% across c and 49% along c, a contrast of 4 points.", "The absorption of a small sphere of it in water has no strong, clear peak between 0.5 and 5 eV, but rises to 48 μm² per μm³ by 5 eV. The sphere's plasmon needs ε₁ near −3.5 and a small ε₂.", "From 1.16 eV to 1.71 eV, ε₁ is negative for one polarisation and positive for another, and that is the widest of several such stretches. But to count as hyperbolic it has to be larger in size than ε₂ in both, and no such range is 0.05 eV wide. Within that stretch it comes nearest at 1.40 eV, where ε is −4.2 + 20i across c and 5.7 + 20i along c."]}, "run_times": {"this_property": ["r²SCAN single point with independent-particle optics (8 atoms, 512 k-points, 96 bands, k·p interpolation between the k-points): 63 s on 4 vCPUs (AMD EPYC)."]}}